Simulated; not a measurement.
{"formula": "Ba2ZnO3", "space_group": "C2/c", "property": "band gap under pressure", "method": {"name": "r²SCAN, from cells of slightly less and more volume with the shape and atoms relaxed, at 0 K", "program": "dft", "known_error": "In our tests of r²SCAN on nine mostly stiff crystals without moments, the gap's dE/d ln V was on average 1.0 eV from the measured one and its dE/dP 7 meV per GPa, though a soft crystal's error per GPa can be many times that."}, "notes": ["The remaining notes are on the crystal's structure and ground state.", "The gap in r²SCAN is typically 20 to 30% too narrow, by our tests."], "structure": {"cell": {"a": 5.85, "b": 11.374, "c": 12.583, "beta": 93.3}, "sites": [["Ba", "8f", 0.2336, 0.2051, 0.3474], ["Ba", "8f", 0.2409, 0.1037, 0.925], ["Zn", "8f", 0.2294, 0.4983, 0.8362], ["O", "4e", 0, 0.0031, 0.25], ["O", "4e", 0, 0.4063, 0.25], ["O", "8f", 0.1817, 0.3297, 0.8669], ["O", "8f", 0.2271, 0.0985, 0.5352]], "relaxed_in": "r²SCAN", "starting_structure": "a measured one from the Crystallography Open Database"}, "values": {"gap_slope_with_pressure_meV_per_GPa": 47.3, "gap_slope_with_log_volume_eV": -3.83, "least_direct_gap_slope_with_log_volume_eV": -3.95, "hydrostatic_bulk_modulus_GPa": 80.9}, "ground_state": {"method": "r²SCAN", "program": "dft", "energy_above_hull_meV_per_atom": 0, "band_gap_eV": 3.44, "magnetic_order": "none"}, "notes_on_the_results": {"notes": ["With 2% less and more volume (steps of 0.02 in ln V), and the shape and atoms relaxed, the pressure changes by +1.70 and −1.54 GPa, which is a bulk modulus of 80.9 GPa. Each 1% of volume changes a by 0.52%, b by 0.29% and c by 0.18%, and the angles too.", "The r²SCAN gap changes by +76 meV when squeezed and by −77 meV when stretched, so dE/d ln V is −3.83 eV and dE/dP is 47.3 meV per GPa.", "The least direct gap changes by +78 meV when squeezed and by −80 meV when stretched, so its dE/d ln V is −3.95 eV and its dE/dP is 48.8 meV per GPa."]}, "run_times": {"this_property": ["r²SCAN relaxation in a fixed cell, 7 runs (24 atoms, 120 k-points): from 19 s (1 step) to 94 s (6 steps) on 16 vCPUs, summing to 7.5 min.", "r²SCAN single point with band energies, 3 runs (24 atoms, 24 k-points, bands at 34 k-points): 7 to 8 s each on 16 vCPUs (AMD EPYC), summing to 23 s.", "Together these used 2.1 vCPU-hours."]}}